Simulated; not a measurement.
{"formula": "Ru2AlSi", "space_group": "Fm-3m", "property": "orbital make-up of the electronic states", "method": {"name": "r²SCAN, with Löwdin's projections of the states", "program": "our DFT code", "known_error": "In our tests on 61 crystals, our DFT code and VASP agreed within 0.05 eV on a centre and 1 point on a share nine times in ten, but another choice of orbitals often changes a share by 10 to 60% of itself, and typically moves a centre by 0.1 eV, or by 0.3 for an early metal's d and 0.7 for a metal's p."}, "notes": ["Our DFT code projects the states on free atoms' orbitals, made orthogonal by Löwdin's method, and our own script averages over energy, so counts and shares are approximate.", "A shell's centre is the mean energy of the middle 80% of its filled states, over all its element's atoms, and its marks are the means around their 10% and 90% points. Its count includes its share of the bonds, so a formally empty shell has one too.", "Energies are from the Fermi level, and states are counted down to −12 eV, or −17 for Al 3p and Si 3p. A shell may have gaps between its marks, so its centre is a mean and needn't be a level. Weight in a distant band can pull a mark far out, and the centre too.", "Densities of states are of both spins, and are converged to about 5%, except beside narrow peaks and in dips. Those at the Fermi level are averaged over about 0.1 eV, so beside a steep edge they take in its tail.", "The rest of the states lies in shells that aren't named, such as most elements' outer s, or in no orbital, as between the atoms. Most metals' empty p shells aren't projected on, so their neighbours' counts and shares take in part of that weight."], "values": {"filled_shells": {"Ru 4d": {"electrons_per_atom": 7.6, "centre_eV": -2.58, "lower_mark_eV": -5.8, "upper_mark_eV": -0.7}, "Al 3p": {"electrons_per_atom": 2.0, "centre_eV": -4.42, "lower_mark_eV": -9.5, "upper_mark_eV": -1.1}, "Si 3p": {"electrons_per_atom": 2.5, "centre_eV": -4.76, "lower_mark_eV": -7.4, "upper_mark_eV": -1.7}}, "states_at_the_fermi_level_per_eV_per_atom": 0.4, "mean_states_per_eV_per_atom_in_ranges_from_the_fermi_level": {"−1.5 to 0 eV": 0.92, "−0.3 to 0 eV": 0.54, "0 to 0.3 eV": 0.26, "0 to 1.5 eV": 0.16}, "shares_at_the_fermi_level_percent": {"Ru 4d": 81, "Al 3p": 7, "Si 3p": 6, "the rest": 6}, "states_at_the_fermi_level_per_eV_per_atom_of_its_element": {"Ru 4d": 0.66, "Al 3p": 0.11, "Si 3p": 0.094}}, "structure": {"cell": {"a": 5.869}, "sites": [["Ru", "8c", 0.25, 0.25, 0.25], ["Al", "4a", 0, 0, 0], ["Si", "4b", 0.5, 0.5, 0.5]], "relaxed_in": "r²SCAN", "starting_structure": "a calculated one from the Open Quantum Materials Database"}, "ground_state": {"method": "r²SCAN", "program": "our DFT code", "energy_above_hull_meV_per_atom": 9, "magnetic_order": "none"}, "notes_on_the_results": {"notes": ["Within 1.5 eV of the Fermi level the density of states, per eV and atom and averaged over about 0.1 eV, is highest (1.42) at −1.30 eV. It stays above half of that from −2.68 to −0.48 eV, which reaches beyond those 1.5 eV. Within 1.5 eV of the Fermi level it is lowest (0.11) at +1.45 eV.", "The remaining notes are on the crystal's structure and ground state.", "The crystal lies 9 meV per atom above another structure of this formula, one from OQMD in space group P4/mmm."]}, "run_times": {"this_property": ["Our DFT code, r²SCAN single point with density of states (4 atoms, 11×11×11 k-mesh, 19×19×19 k-mesh for the density of states): 6 s on 4 vCPUs (AMD EPYC)."]}}